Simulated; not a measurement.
{"formula": "LuPd2Ge", "space_group": "Pnma", "property": "electric field gradients and quadrupole couplings", "method": {"name": "r²SCAN", "program": "our DFT code", "known_error": "In our tests on 74 crystals, 83 quadrupole couplings of various elements lay typically 10% from the measured ones, and within 25% four times in five, though small ones can be far off."}, "notes": ["The gradients are for atoms at rest. Vzz is the tensor's principal value of largest size. A coupling is the size of eQVzz/h, for the isotope's tabulated quadrupole moment Q (Stone, IAEA, INDC(NDS)-0833, 2021).", "Spin–orbit coupling is left out, which can move the gradients at and beside Lu. In our tests it moved some heavy elements' by next to nothing, and Bi's in Bi₂Se₃ by over half.", "The gradient at Pd is what is left of large parts that cancel. In our repeats of gradients over 0.3 × 10²¹ V/m² that passed our other checks, our DFT code's and VASP's sizes differed by over a quarter at 3 of 36 sites of Pd and 12 of 55 of Pt."], "caution": "Some of these results are doubtful; see the notes after them.", "values": {"sites": {"Lu": {"Vzz_1e21_V_per_m2": -10.0, "asymmetry": 0.33, "isotope": "175Lu", "quadrupole_coupling_size_MHz": 846, "highest_NQR_line_MHz": 179}, "Pd": {"Vzz_1e21_V_per_m2": -4.78, "asymmetry": 0.62, "isotope": "105Pd", "quadrupole_coupling_size_MHz": 76.3, "highest_NQR_line_MHz": 21.5}, "Ge": {"Vzz_1e21_V_per_m2": 5.21, "asymmetry": 0.45, "Vzz_axis": "at 65° to its shortest bond (to Pd)", "isotope": "73Ge", "quadrupole_coupling_size_MHz": 24.7, "highest_NQR_line_MHz": 4.04}}}, "structure": {"cell": {"a": 7.202, "b": 7.093, "c": 5.512}, "sites": [["Lu", "4c", 0.0262, 0.25, 0.1444], ["Pd", "8d", 0.1849, 0.0512, 0.5854], ["Ge", "4c", 0.3806, 0.25, 0.8582]], "relaxed_in": "r²SCAN", "starting_structure": "a calculated one from the Materials Project"}, "ground_state": {"method": "r²SCAN", "program": "our DFT code", "energy_above_hull_meV_per_atom": 0, "magnetic_order": "none"}, "notes_on_the_results": {"notes": ["By Löwdin's projections, Ge's p orbital along the axis of Vzz holds 0.99 electrons, and the two across it 1.07 each on average. These counts move charge from anions to cations, so they compare only between sites with like neighbours, and to about 0.03 electron. In our tests an imbalance of under 0.2 electron followed the gradient poorly.", "At Lu and Pd, a coarser mesh of k-points may change the gradient by up to a quarter, or by 0.04 × 10²¹ V/m² where it is small."]}, "run_times": {"this_property": ["Our DFT code, r²SCAN single point with electric field gradients, 2 runs (16 atoms): 21 s (300 k-points) and 46 s (686 k-points) on 16 vCPUs (AMD EPYC).", "Our DFT code, r²SCAN single point (16 atoms, 300 k-points): 31 s on 16 vCPUs (AMD EPYC).", "Together these used 26 vCPU-minutes."]}}